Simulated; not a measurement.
{"formula": "SrCa2IrO6", "space_group": "P2_1/c", "property": "magnetic ground state among collinear orders", "method": {"name": "r²SCAN", "program": "dft", "known_error": "On insulators without a U in our tests, it told rightly whether a magnet has a net moment or is an antiferromagnet in 124 of 135, missed measured ordered moments by 0.4 μB on average, and gave an order to 9 of 22 that really have none. Its competing phases and elements may have used one too. Put on one zero, their energies agreed within 0.13 meV per atom in nine of ten, but about one magnetic run in fifty ended in another state."}, "notes": ["The moments are spins alone, and a site's is that within a sphere whose radius is about 0.4 of its atom's shortest bond. That holds only a third to three quarters of a 4d or 5d ion's spin.", "A label such as O1 counts that element's sites, in the structure's order.", "The values with spin–orbit coupling rest on a further run, with no atom moved and the spins started along c. All the others leave it out.", "With spin–orbit coupling a gap in r²SCAN is usually too narrow, so it needn't be nearer the real one than the gap without.", "The magnetic orders were compared without spin–orbit coupling, which is strong on Ir, and can change which is lowest."], "caution": "Some of these results are doubtful; see the notes after them.", "structure": {"cell": {"a": 5.574, "b": 6.012, "c": 9.799, "beta": 123.74}, "sites": [["Sr", "2a", 0, 0, 0], ["Ca", "4e", 0.2175, 0.0495, 0.7293], ["Ir", "2d", 0.5, 0, 0.5], ["O", "4e", 0.1735, 0.1617, 0.4637], ["O", "4e", 0.2518, 0.7393, 0.4052], ["O", "4e", 0.4095, 0.0891, 0.2856]], "relaxed_in": "r²SCAN", "starting_structure": "a calculated one from the Alexandria database"}, "values": {"magnetic_order": "antiferromagnetic", "kind_of_order_is_decided_in_this_method": true, "net_moment_μB_per_formula_unit": 0.0, "site_moments_μB": {"Ir": [1.18, -1.18], "O1": [0.18, -0.18], "O2": [0.16, -0.16], "O3": [0.15, -0.15]}, "with_spin_orbit": {"sizes_of_spin_moments_μB": {"Ir": 1.11, "O": 0.15}}, "without_it_on_the_same_k_points": {"sizes_of_spin_moments_μB": {"Ir": 1.18, "O": 0.16}}, "list_of_orders": [{"order": "the ground state's order (spins opposed in all of the Ir–Ir pairs at 5.57 Å, none at 5.75 Å and none at 6.01 Å)", "energy_meV_per_magnetic_atom": -26}, {"order": "spins opposed in all of the Ir–Ir pairs at 5.57 Å, half at 5.75 Å and all at 6.01 Å", "energy_meV_per_magnetic_atom": -22}, {"order": "spins opposed in all of the Ir–Ir pairs at 5.57 Å, half at 5.75 Å and none at 6.01 Å", "energy_meV_per_magnetic_atom": -22}, {"order": "spins opposed in none of the Ir–Ir pairs at 5.57 Å, all at 5.75 Å and none at 6.01 Å", "energy_meV_per_magnetic_atom": -19.4}, {"order": "parallel spins", "energy_meV_per_magnetic_atom": 0}]}, "ground_state": {"method": "r²SCAN", "program": "dft", "energy_above_hull_meV_per_atom": 72}, "notes_on_the_results": {"notes": ["By their coarse meshes of k-points, the list's energies can be several meV off.", "Spins are opposed in all of the Ir–Ir pairs at 5.57 Å and in none at 5.75 Å. The spins form alternating (100) layers, 4.6 Å apart.", "This is the lowest state found from nine collinear starts. The list's distances and energies, per Ir, are from rougher runs with fewer k-points, on the structure relaxed from parallel spins. With the full k-points, and relaxed only where that promised a gain, this state lies 26 meV per Ir below parallel spins. Relaxing this order promised next to no gain, so its structure is the one to which the parallel start relaxed. The list leaves out further states, from −17.7 up.", "The ground state's band edges weren't searched for again with spin–orbit coupling, so its gap with that may be too wide.", "Without a U, the gap in r²SCAN of a compound with moments on an open d shell can be several times too narrow."]}}